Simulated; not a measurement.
{"formula": "LiBaScS3", "space_group": "Cmcm", "property": "effective masses", "method": {"name": "r²SCAN without spin–orbit coupling or phonons, as the bare bands' conductivity masses, averaged over each edge's carriers at 300 K", "program": "The DFT code and BoltzTraP2 26.3.1", "known_error": "In our tests against HSE06 with spin–orbit coupling, r²SCAN's mean masses were 8% off for the electrons of 12 semiconductors and 13% off for the holes of nine, which were mostly too light."}, "notes": ["A carrier's mass is the harmonic mean over directions.", "The distance to the next band is the least at one k-point, among the states within 0.1 eV of the edge.", "Coordinates of k are in the reciprocal axes of the conventional cell.", "The remaining notes are on the crystal's structure and ground state.", "The gap in r²SCAN is typically 20 to 30% too narrow, by our tests."], "structure": {"cell": {"a": 3.965, "b": 13.385, "c": 9.836}, "sites": [["Li", "4c", 0, 0.4702, 0.25], ["Ba", "4c", 0, 0.7442, 0.25], ["Sc", "4a", 0, 0, 0], ["S", "4c", 0, 0.0616, 0.25], ["S", "8f", 0, 0.374, 0.0519]], "relaxed_in": "r²SCAN", "starting_structure": "a calculated one, made by putting other elements into a structure from the Materials Project or the Crystallography Open Database and relaxing it with the learned potential PET-OMat"}, "values": {"electron_mass_mₑ": 0.58, "electron_masses_by_direction_mₑ": {"along a": 0.35, "along b": 0.8, "along c": 1.0}, "electron_density_of_states_mass_mₑ": 0.64, "effective_density_of_conduction_states_at_300_K_per_cm3": 1.3e+19, "conduction_bottom_at": "zone-boundary point k = (0, 1, 0)", "distance_to_the_next_conduction_band_eV": 0.46, "hole_mass_mₑ": 0.67, "hole_masses_by_direction_mₑ": {"along c": 0.34, "along a": 1.0, "along b": 1.8}, "hole_density_of_states_mass_mₑ": 0.85, "effective_density_of_valence_states_at_300_K_per_cm3": 2e+19, "valence_top_at": "Γ", "distance_to_the_next_valence_band_eV": 0.01}, "ground_state": {"method": "r²SCAN", "program": "dft", "energy_above_hull_meV_per_atom": 3, "magnetic_order": "none"}, "run_times": {"this_property": ["r²SCAN single point with band energies, 2 runs (12 atoms, 48 k-points): 16 s (bands at 10 k-points) and 33 s (bands at 64 k-points) on 4 vCPUs (Intel Xeon).", "r²SCAN single point with band energies, 4 runs (12 atoms, 48 k-points): from 6 s (bands at 158 k-points) to 27 s (bands at 320 k-points) on 16 vCPUs (Intel Xeon), summing to 67 s.", "BoltzTraP2, band interpolation and Boltzmann transport (12 atoms, 6 bands, 443 irreducible k-points): 26 s on 4 vCPUs (AMD EPYC).", "Together these used 23 vCPU-minutes."]}}